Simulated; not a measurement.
{"formula": "LuGaO3", "space_group": "P6_3cm", "property": "Seebeck coefficient against doping and temperature", "of": {"carriers": "holes"}, "method": {"name": "Boltzmann equation at a constant relaxation time, on HSE06's bands with spin–orbit coupling, as our own script fitted them to its levels and r²SCAN's", "program": "The DFT code and BoltzTraP2 26.3.1", "known_error": "In our only tests with gaps over 1 eV in r²SCAN, on three oxides and TiCoSb, whose gaps reach 2.2 eV, it fell short of all 14 measured coefficients, typically by a third."}, "notes": ["BoltzTraP2 interpolated the bands from 76 k-points that symmetry leaves distinct, and misses further points near the edges by about 4 meV.", "Each mass is that of one parabolic band with as many holes and the same conductivity or Seebeck coefficient.", "The values without an axis are for grains of all orientations side by side.", "While one sign of carrier conducts, the coefficient depends on how the relaxation time changes with energy, and not on its length. The second set of values has scattering in proportion to the density of states, which in doped crystals missed measurements by more, nearly always falling short, and sometimes had the wrong sign.", "Doping only moves the Fermi level in the static crystal's bands, which is crude at 10²¹ per cm³. Phonon drag and polarons are left out, and whether the crystal can be so doped or so heated isn't calculated.", "The remaining notes are on the crystal's structure and ground state.", "The gap in r²SCAN is typically 20 to 30% too narrow, by our tests."], "caution": "Some of these results are doubtful; see the notes after them.", "values": {"net_doping_per_cm3": [1e+18, 1e+19, 1e+20, 1e+21], "seebeck_coefficient_microvolt_per_K": {"300 K": [776, 578, 381, 192], "600 K": [846, 648, 450, 252], "900 K": [877, 678, 480, 281]}, "seebeck_coefficient_with_scattering_by_density_of_states_microvolt_per_K": {"300 K": [699, 501, 306, 131], "600 K": [799, 601, 403, 210], "900 K": [846, 647, 449, 252]}, "seebeck_coefficient_by_axis_microvolt_per_K": {"a": {"300 K": [755, 557, 360, 174], "600 K": [839, 641, 442, 247], "900 K": [881, 683, 484, 287]}, "c": {"300 K": [790, 592, 394, 202], "600 K": [850, 652, 454, 255], "900 K": [874, 676, 477, 278]}}, "conductivity_over_relaxation_time_1e18_per_ohm_m_s": {"300 K": [0.008, 0.08, 0.8, 7.4], "600 K": [0.0054, 0.054, 0.54, 5.1], "900 K": [0.0039, 0.039, 0.39, 3.8]}, "conductivity_over_relaxation_time_by_axis_1e18_per_ohm_m_s": {"a": {"300 K": [0.0048, 0.048, 0.47, 4.1], "600 K": [0.0029, 0.029, 0.29, 2.7], "900 K": [0.0021, 0.021, 0.21, 2.0]}, "c": {"300 K": [0.014, 0.14, 1.4, 14], "600 K": [0.01, 0.1, 1.0, 10], "900 K": [0.0076, 0.076, 0.76, 7.3]}}, "fermi_level_below_the_valence_band_top_eV": {"300 K": [-0.17, -0.11, -0.05, 0.02], "600 K": [-0.4, -0.28, -0.16, -0.04], "900 K": [-0.66, -0.48, -0.3, -0.12]}, "conductivity_mass_in_electron_masses": {"300 K": [3.5, 3.5, 3.5, 3.8], "600 K": [5.2, 5.2, 5.2, 5.5], "900 K": [7.2, 7.2, 7.2, 7.5]}, "seebeck_mass_in_electron_masses": {"300 K": [8.9, 8.9, 8.9, 8.9], "600 K": [7.7, 7.7, 7.7, 7.5], "900 K": [6.5, 6.5, 6.5, 6.3]}, "highest_power_factor_over_relaxation_time_1e10_W_per_m_K2_s": {"300 K": 27, "600 K": 33, "900 K": 30}, "doping_at_that_power_factor_per_cm3": {"300 K": 1e+21, "600 K": 1e+21, "900 K": 1e+21}, "seebeck_coefficient_at_that_power_factor_microvolt_per_K": {"300 K": 192, "600 K": 252, "900 K": 281}, "gap_of_these_bands_eV": 4.59}, "structure": {"cell": {"a": 5.933, "c": 11.615}, "sites": [["Lu", "2a", 0, 0, 0], ["Lu", "4b", "1/3", "2/3", 0.0426], ["Ga", "6c", 0.3342, 0, 0.2751], ["O", "2a", 0, 0, 0.2988], ["O", "4b", "1/3", "2/3", 0.2552], ["O", "6c", 0.3048, 0, 0.112], ["O", "6c", 0.3615, 0, 0.4369]], "relaxed_in": "r²SCAN", "starting_structure": "a calculated one from the Materials Project"}, "ground_state": {"method": "r²SCAN", "program": "dft", "energy_above_hull_meV_per_atom": 12, "magnetic_order": "none"}, "notes_on_the_results": {"notes": ["The bands are r²SCAN's, corrected by a fit to HSE06's own levels at 47 k-points. Near the edges the fit misses a point that is left out of it by about 17 meV, on average.", "The bands have a gap of 4.59 eV, against a gap of 3.12 eV in r²SCAN with spin–orbit coupling.", "Within 0.3 eV of their top, the valence bands have maxima at a point near k = (0.4, 0, 0.03) (6 valleys, in one spin–orbit branch), at Γ (one valley, 0.03 eV lower), at M (3 valleys, 0.03 eV lower), at a point near k = (0.13, 0.11, 0.5) (one valley, 0.09 eV lower) and further off at other points. Here k is in the reciprocal axes of the conventional cell. Near the valence band's top the fit misses one of HSE06's own levels by 73 meV, so a valley there may be only the fit's, and the holes' masses and coefficients may be well off. Valleys with a barrier of under 15 meV between them count as one. Where the coupling parts the spins, a valley that is named for a point may lie beside it.", "The highest power factor is sought among the dopings of 10¹⁷ to 10²¹ per cm³ that give the coefficient the carriers' own sign, and leave the Fermi level within 0.5 eV of the gap. At 300, 600 and 900 K it is still rising at one of those limits."]}, "run_times": {"this_property": ["r²SCAN+SOC single point with band energies, 5 runs (30 atoms, 32 k-points): from 59 s (bands at 24 k-points) to 85 s (bands at 31 k-points) on 16 vCPUs, summing to 5.7 min.", "Gaussian-process model of a hybrid's correction to the bands, 4 runs: 1 to 2 s each on 4 vCPUs (Intel Xeon), summing to 6 s.", "HSE06+SOC single point with band energies, 7 runs (30 atoms, 18 k-points, light settings): from 7.8 min (bands at 5 k-points) to 14 min (bands at 6 k-points) on 16 vCPUs, summing to 79 min.", "BoltzTraP2, band interpolation and Boltzmann transport (30 atoms, 70 bands, 76 irreducible k-points): 11 s on 4 vCPUs (Intel Xeon).", "BoltzTraP2, band interpolation and search for valleys (30 atoms, 70 bands, 76 irreducible k-points): 2 s on 4 vCPUs (Intel Xeon).", "Together these used 23 vCPU-hours."]}}